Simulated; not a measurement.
{"formula": "BiAuOS", "space_group": "P2_1", "property": "band gap under pressure", "method": {"name": "r²SCAN, from cells of slightly less and more volume with the shape and atoms relaxed, at 0 K", "program": "dft", "known_error": "In our tests of r²SCAN on nine mostly stiff crystals without moments, the gap's dE/d ln V was on average 1.0 eV from the measured one and its dE/dP 7 meV per GPa, though a soft crystal's error per GPa can be many times that."}, "notes": ["The slopes leave out spin–orbit coupling, which can change them.", "The remaining notes are on the crystal's structure and ground state.", "Without spin–orbit coupling, the gap in r²SCAN of a compound of Pb, Bi or Po can be far wider than the real one, as it is in PbTe and Bi₂Te₃.", "With spin–orbit coupling a gap in r²SCAN is usually too narrow, so it needn't be nearer the real one than the gap without."], "caution": "Some of these results are doubtful; see the notes after them.", "structure": {"cell": {"a": 5.721, "b": 5.684, "c": 10.705, "beta": 98.58}, "sites": [["Bi", "2a", -0.0035, 0, 0.1239], ["Bi", "2a", 0.4664, 0.9982, 0.8902], ["Au", "2a", 0.144, 0.4377, 0.487], ["Au", "2a", 0.4064, 0.188, 0.3117], ["O", "2a", 0.2549, 0.2487, 0.9977], ["O", "2a", 0.2603, 0.7321, 0.9916], ["S", "2a", 0.0808, 0.4593, 0.2682], ["S", "2a", 0.3071, 0.4095, 0.6967]], "relaxed_in": "r²SCAN", "starting_structure": "a calculated one from the Open Quantum Materials Database"}, "values": {"gap_slope_with_pressure_meV_per_GPa": null, "gap_slope_with_log_volume_eV": null, "least_direct_gap_slope_with_log_volume_eV": null, "hydrostatic_bulk_modulus_GPa": 22.2}, "ground_state": {"method": "r²SCAN", "program": "dft", "energy_above_hull_meV_per_atom": 83, "band_gap_eV": 1.49, "band_gap_with_spin_orbit_eV": 1.14, "magnetic_order": "none"}, "notes_on_the_results": {"notes": ["With 2% less and more volume (steps of 0.02 in ln V), and the shape and atoms relaxed, the pressure changes by +0.47 and −0.42 GPa, which is a bulk modulus of 22.2 GPa. Each 1% of volume changes a by 0.42%, b by 0.26% and c by 0.25%, and the angles too.", "The r²SCAN gap changes by −174 meV when squeezed and by +143 meV when stretched. Those make no single slope. The squeezed side alone gives a dE/d ln V of 8.71 eV and the stretched side 7.13, and neither counts as a result.", "The least direct gap changes by −174 meV when squeezed and by +145 meV when stretched. Those make no single slope. The squeezed side alone gives a dE/d ln V of 8.68 eV and the stretched side 7.25, and neither counts as a result."]}, "run_times": {"this_property": ["r²SCAN relaxation in a fixed cell, 9 runs (16 atoms, 120 k-points): from 27 s (7 steps) to 1.9 min (6 steps) on 16 vCPUs, summing to 10 min.", "r²SCAN single point with band energies, 3 runs (16 atoms, 36 k-points, bands at 45 k-points): 9 to 21 s each on 16 vCPUs, summing to 50 s.", "Together these used 3.0 vCPU-hours."]}}